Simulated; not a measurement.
{"formula": "CaMnFeP2", "space_group": "I-4m2", "property": "magnetic ordering temperature, exchange couplings and magnons", "method": {"name": "r²SCAN linear response, with a classical Monte Carlo", "program": "The DFT code and UppASD 6.0.2"}, "notes": ["The spins are turned slightly, with all the electrons free to relax, and the energy is mapped on E = −Σ J e·e over pairs of unit vectors, so a positive J favours parallel spins.", "The model leaves out anisotropy, which can hold a collinear order against a small gain.", "The Curie–Weiss temperature is much rougher than an ordering temperature, and can have the wrong sign where couplings compete.", "A coupling's neighbours are the number of such pairs that an atom of its first site has, on average.", "The remaining notes are on the crystal's structure and ground state.", "r²SCAN puts the magnetic metals Cr, Fe and Co too low in energy beside many of their compounds, so one that has been made can seem unstable, most of all where that element is among its competing phases.", "r²SCAN can give a metal moments that are too large, or that the real one lacks, and can choose the wrong order."], "caution": "Some of these results are doubtful; see the notes after them.", "structure": {"cell": {"a": 3.873, "c": 11.173}, "sites": [["Ca", "2a", 0, 0, 0], ["Mn", "2c", 0, 0.5, 0.25], ["Fe", "2d", 0, 0.5, 0.75], ["P", "4e", 0, 0, 0.3636]], "relaxed_in": "r²SCAN", "starting_structure": "a calculated one from the Open Quantum Materials Database"}, "values": {"curie_temperature_K": null, "mean_field_temperature_K": null, "curie_weiss_temperature_K": -1600, "model_keeps_the_order": false, "magnon_bandwidth_meV": null, "mean_spins_with_what_they_induce_μB": {"Mn": 3.44, "Fe": 2.45}, "chief_couplings": [{"pair": "Mn–Fe", "distance_Å": 2.74, "neighbours": 4, "spins": "opposed", "J_meV": -86.0}, {"pair": "Mn–Fe", "distance_Å": 5.59, "neighbours": 2, "spins": "opposed", "J_meV": -9.7}, {"pair": "Mn–Fe", "distance_Å": 6.12, "neighbours": 8, "spins": "opposed", "J_meV": 3.3}, {"pair": "Mn–Mn", "distance_Å": 3.87, "neighbours": 4, "spins": "parallel", "J_meV": -48.0}, {"pair": "Mn–Mn", "distance_Å": 5.48, "neighbours": 4, "spins": "parallel", "J_meV": 12.4}, {"pair": "Fe–Fe", "distance_Å": 3.87, "neighbours": 4, "spins": "parallel", "J_meV": -31.5}, {"pair": "Fe–Fe", "distance_Å": 6.22, "neighbours": 8, "spins": "parallel", "J_meV": 5.0}]}, "ground_state": {"method": "r²SCAN", "program": "dft", "energy_above_hull_meV_per_atom": 84, "magnetic_order": "ferrimagnetic", "kind_of_order_is_decided_in_this_method": false}, "notes_on_the_results": {"notes": ["In this calculation it is a metal.", "All of one atom's couplings add up to: Mn +215, Fe +248 meV. In such a sum each counts as positive where it favours this order. The model fades them out between 12 and 24 Å, and each sum is of the faded ones, though the chief couplings are given whole. In the model, parallel spins lie 329 meV per spin above this order, with the structure held.", "Cooled in UppASD, the model ends in a spiral or canted state, 1.6 meV per spin below this order. That gain is 1.4% of the cooled state's energy. In that state the Mn–Fe pairs at 2.74 Å that are opposed in this order have a mean cosine of −0.85, and the Mn–Mn pairs at 3.87 Å that are parallel in this order have a mean cosine of +0.47.", "In a classical Monte Carlo (UppASD) the cooled state orders at 365 K, against 1010 K in mean field. Since that state isn't the collinear order that was calculated, neither of its temperatures is given as a value. In a ferrimagnet the Curie–Weiss temperature describes only the susceptibility far above the transition, and says little about the transition itself.", "The response is on a k-mesh of 1,125 points, with a smearing of 0.1 eV.", "A metal's distant couplings converge slowly. In our test on 142 metals of up to 16 atoms, by the force theorem, a k-mesh 1.5 times as fine, with the couplings faded out by 36 Å, changed the mean-field temperature by a median 1%. It changed those stiffnesses and magnon speeds that we would give as values by a median 3%, and one in ten by over 14%, and it reversed the order's stability against small turns in 9 of the metals.", "The remaining notes are on the crystal's structure and ground state.", "The magnetic order is undecided, since the lowest states are too close to rank with confidence."]}, "run_times": {"this_property": ["r²SCAN single point (5 atoms, 200 k-points, spin-polarised, light settings): 6 s on 4 vCPUs (AMD EPYC).", "r²SCAN single point with exchange couplings (5 atoms, 1,125 k-points, spin-polarised): 10 min on 4 vCPUs (Intel Xeon).", "UppASD, classical Heisenberg Monte Carlo temperature scan with the model's ground state (2 spins and 1,376 couplings per cell, supercells of some thousands of spins): 6.2 min on 4 vCPUs (AMD EPYC).", "Together these used 66 vCPU-minutes."]}}